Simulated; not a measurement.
{"formula": "La2NiSi", "space_group": "Amm2", "property": "orbital make-up of the electronic states", "method": {"name": "r²SCAN, with Löwdin's projections of the states", "program": "our DFT code", "known_error": "In our tests on 61 crystals, our DFT code and VASP agreed within 0.05 eV on a centre and 1 point on a share nine times in ten, but another choice of orbitals often changes a share by 10 to 60% of itself, and typically moves a centre by 0.1 eV, or by 0.3 for an early metal's d and 0.7 for a metal's p."}, "notes": ["Our DFT code projects the states on free atoms' orbitals, made orthogonal by Löwdin's method, and our own script averages over energy, so counts and shares are approximate.", "A shell's centre is the mean energy of the middle 80% of its filled states, over all its element's atoms, and its marks are the means around their 10% and 90% points. Its count includes its share of the bonds, so a formally empty shell has one too.", "Energies are from the Fermi level, and states are counted down to −12 eV, or −17 for La 5d and Si 3p. A shell may have gaps between its marks, so its centre is a mean and needn't be a level. Weight in a distant band can pull a mark far out, and the centre too.", "Densities of states are of both spins, and are converged to about 5%, except beside narrow peaks and in dips. Those at the Fermi level are averaged over about 0.1 eV, so beside a steep edge they take in its tail.", "The rest of the states lies in shells that aren't named, such as most elements' outer s, or in no orbital, as between the atoms. Most metals' empty p shells aren't projected on, so their neighbours' counts and shares take in part of that weight.", "The d shell of La is wide enough to take in part of the neighbours' states, so its weight in the filled states and at the Fermi level can be too high.", "The f shell of La is empty in the free atom, so its count is mixed in from other states, and its weight in the filled states and at the Fermi level depends much on the projection."], "structure": {"cell": {"a": 4.232, "b": 4.63, "c": 9.877}, "sites": [["La", "2a", 0, 0, 0], ["La", "2b", 0.5, 0, 0.3046], ["Ni", "2a", 0, 0, 0.7073], ["Si", "2b", 0.5, 0, 0.6113]], "relaxed_in": "r²SCAN", "starting_structure": "a calculated one from the Alexandria database"}, "values": {"filled_shells": {"La 5d": {"electrons_per_atom": 2.3, "centre_eV": -1.68, "lower_mark_eV": -5.2, "upper_mark_eV": -0.2}, "La 4f": {"electrons_per_atom": 0.2, "centre_eV": -1.26, "lower_mark_eV": -3.5, "upper_mark_eV": -0.1}, "Ni 3d": {"electrons_per_atom": 8.9, "centre_eV": -1.81, "lower_mark_eV": -2.7, "upper_mark_eV": -0.9}, "Si 3p": {"electrons_per_atom": 3.0, "centre_eV": -2.31, "lower_mark_eV": -3.9, "upper_mark_eV": -0.6}}, "states_at_the_fermi_level_per_eV_per_atom": 0.66, "mean_states_per_eV_per_atom_in_ranges_from_the_fermi_level": {"−1.5 to 0 eV": 1.01, "−0.3 to 0 eV": 1.14, "0 to 0.3 eV": 0.35, "0 to 1.5 eV": 0.89}, "shares_at_the_fermi_level_percent": {"La 5d": 57, "Ni 3d": 13, "Si 3p": 11, "La 4f": 6, "the rest": 13}, "states_at_the_fermi_level_per_eV_per_atom_of_its_element": {"La 5d": 0.76, "La 4f": 0.079, "Ni 3d": 0.35, "Si 3p": 0.29}}, "ground_state": {"method": "r²SCAN", "program": "our DFT code", "energy_above_hull_meV_per_atom": 33, "magnetic_order": "none"}, "notes_on_the_results": {"notes": ["Within 1.5 eV of the Fermi level the density of states, per eV and atom and averaged over about 0.1 eV, is highest (1.69) at −1.30 eV. It stays above half of that from −2.48 to −1.12 eV, which reaches beyond those 1.5 eV. Within 1.5 eV of the Fermi level it is lowest (0.30) at +0.15 eV."]}, "run_times": {"this_property": ["Our DFT code, r²SCAN single point with density of states (4 atoms, 9×9×9 k-mesh, 16×16×16 k-mesh for the density of states): 24 s on 16 vCPUs (AMD EPYC)."]}}